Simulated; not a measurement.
{"material": "P4₂/mnm V₈N(100) on Fd-3m HfW₂(110)", "family": "joints between two conductors", "design": {"substrate": "HfW2", "film": "V8N", "fit": 1}, "method": "One abrupt interface between two stoichiometric slabs in vacuum, at 0 K, with the film strained to the substrate. Indices are on the axes of each space group's standard setting. Each crystal was relaxed beforehand in r²SCAN+rVV10 in VASP. The learned potential PET-MAD ranked its faces and endings, and with D3 chose the arrangement, and but for magnetic metals and some other magnets set the film's thinning and inner displacements and each slab's far face, which DFT holds as they are. r²SCAN+rVV10 in our DFT code (PAW, 480 eV, dipole correction) relaxed up to 6 Å on each side of the interface, and the same atoms of each slab alone, for up to three pairs of endings. The values are those of the pair with the highest work of separation less the cost of its two cuts, which is the potential's less what the bare slabs gain in DFT.", "check_against_measurements": {"summary": "The works were compared with published values for 30 pairs. The 6 pairs of solid elements, whose values rest on estimated surface energies, were 0.27 J/m² off (root mean square), but the 24 of a metal on a carbide, nitride or boride, mostly measured as liquid drops and then raised by 28% (the median by which the solid metals' calculated surface energies exceed their liquids' measured surface tensions), were 1.3 J/m² too high on average, and their differences hardly beat predicting none (1.15 against 1.26 J/m²). The work functions of 41 faces, nearly all of elements, were 0.31 eV off, and 0.11 eV too low on average. Works between other compounds, and the distance, are unchecked. About a fifth of the library was added after this comparison: most of its magnets, ordered alloys and semimetals, every crystal of over 24 atoms, and those with Pr, Nd or a noble gas.", "properties": {"work of separation": {"bar": "missed, with an error in a change of 1.18 J/m², against a bar of 0.45 and 1.44 for predicting no change", "least_change_taken_as_resolved": "1.45 J/m²"}, "contact potential": {"bar": "missed, with an error in a change of 0.41 eV, against a bar of 0.30 and 0.82 for predicting no change", "least_change_taken_as_resolved": "0.45 eV"}}}, "warnings": ["Nothing tests how far the two crystals would react in time, or whether this interface could be grown. Other faces, endings or oxygen contents can give very different values."], "substrate": {"formula": "HfW2", "space_group": "Fd-3m", "lattice_lengths_A": [7.558, 7.558, 7.558], "face": "(110)", "cells_in_the_ending": 1, "outer_planes_before_relaxing": "W₂, Hf₂W₂ at 1.3 Å, W₂ at 2.7 Å", "on_the_relaxed_bare_face": "each element's outermost atom lies at a depth of 0.0 Å for W and 1.2 Å for Hf", "bare_work_function_eV": 3.72}, "film": {"formula": "V8N", "space_group": "P4_2/mnm", "lattice_lengths_A": [8.673, 8.673, 2.954], "face": "(100)", "cells_in_the_ending": 1, "outer_planes_before_relaxing": "V₂, V₂ at 0.4 Å, N at 1.4 Å, V₃ at 2.4 Å", "on_the_relaxed_bare_face": "each element's outermost atom lies at a depth of 0.0 Å for V and 1.3 Å for N", "note": "The lattice lengths are the unstrained crystal's, and the bare levels the strained film's.", "bare_work_function_eV": 4.72}, "fit": "3 cells of V₈N(100) on 2 of HfW₂(110), with [011] along [1-1-2], in 80.8 Å² and 141 atoms; the film is strained by +4.5% and +0.6% in the plane and −2.6% along its normal", "values": {"work_of_separation_J_per_m2": 5.43, "shortest_distance_across_A": 2.32, "contact_potential_eV": 1.0}, "standard_errors": {"work_of_separation_J_per_m2": 0.05, "contact_potential_eV": 0.26, "shortest_distance_across_A": 0.13}, "definitions": {"work_of_separation_J_per_m2": "The energy to part the interface into two relaxed slabs, with the film still strained.", "shortest_distance_across_A": "The shortest distance between an atom of the substrate and one of the film.", "contact_potential_eV": "The film's work function less the substrate's, on the bare faces that join.", "standard_errors": "Rough allowances for tied endings, a field in a slab, charge in r²SCAN's bands or a semimetal's gap on the k-mesh. They aren't statistical, and leave out the method's own error."}, "search": ["the learned potential PET-MAD, with D3's dispersion, relaxed 96 placings of 9 pairs of endings, and has a work of separation of 5.76 J/m² for this one", "HfW₂ ends, before relaxing and in one cell of its face, in W₂, Hf₂W₂ at 1.3 Å, W₂ at 2.7 Å", "V₈N ends, before relaxing and in one cell of its face, in V₂, V₂ at 0.4 Å, N at 1.4 Å, V₃ at 2.4 Å"], "other_endings": ["in the same DFT with HfW₂ ending in Hf₂W₂, W₂ at 1.3 Å, Hf₂W₂ at 2.7 Å, which ranks 0.08 J/m² behind: contact potential +0.48 eV and work of separation 5.34 J/m², with a bare work function of 4.24 eV for HfW₂ and V–W nearest across (its joined cell's furthest atom, of V, moved 1.01 Å)", "in the same DFT with HfW₂ ending in W, Hf₂W₂ at 1.3 Å, W₂ at 2.7 Å (the cut goes through a plane of W₂, and leaves it partly filled, with W), which ranks 0.21 J/m² behind: contact potential +0.56 eV and work of separation 5.21 J/m², with a bare work function of 4.16 eV for HfW₂ and V–W nearest across (its joined cell's furthest atom, of V, moved 0.80 Å)", "another pair of endings ties with the first, in this ranking or in the potential's alone, so its values could have come first"], "bonding": "shortest distance across 2.32 Å (V–W, the film's atom first); contacts within 1.17 times their covalent radii and 0.7 Å of both atoms' shortest: V–W 29.7 per nm² at 2.32–3.36 Å, V–Hf 14.9 per nm² at 2.96–3.33 Å", "structure": {"cell_A": [[5.344, 7.558, 0.0], [-5.344, 7.558, 0.0], [0.0, 0.0, 38.4]], "symbols": "Hf Hf W W W W Hf Hf W W W W Hf Hf W W W W Hf Hf W W W W Hf Hf W W W W Hf Hf W W W W Hf Hf W W W W Hf Hf W W W W Hf Hf W W W W Hf Hf W W W W V V V V N V V V V V V V V N V V V V V V V V N V V V V V V V V N V V V V V V V V N V V V V V V V V N V V V V V V V V N V V V V V V V V N V V V V V V V V N V V V V", "substrate_atoms": 60, "positions_from_the_learned_potential_A": [[0.0, 1.95, 7.11], [-2.67, 7.5, 7.11], [-1.33, 12.28, 7.04], [1.34, 4.72, 7.03], [-2.67, 10.39, 8.19], [0.0, 6.62, 8.19], [2.67, 5.63, 9.59], [0.0, 3.81, 9.59], [-4.01, 8.5, 9.59], [-1.34, 8.5, 9.59], [0.0, 6.62, 10.95], [-2.67, 10.39, 10.95], [0.0, 1.89, 12.27], [-2.67, 7.56, 12.27], [-1.34, 12.28, 12.27], [1.34, 4.72, 12.27], [-2.67, 10.39, 13.61], [-0.0, 6.61, 13.61], [2.67, 5.67, 14.97], [0.0, 3.78, 14.96], [-4.01, 8.51, 14.94], [-1.33, 8.51, 14.94], [0.02, 6.61, 16.27], [-2.68, 10.41, 16.27], [-0.01, 1.88, 17.65], [-2.67, 7.56, 17.57], [-1.34, 12.29, 17.67], [1.33, 4.72, 17.7], [-2.65, 10.3, 18.89], [0.0, 6.72, 18.89], [0.0, 9.5, 7.11], [2.67, 7.5, 7.11], [-1.33, 4.73, 7.04], [1.34, 12.28, 7.03], [2.68, 10.39, 8.19], [0.0, 14.17, 8.19], [-2.67, 5.63, 9.59], [0.0, 11.37, 9.59], [1.34, 8.5, 9.59], [4.01, 8.5, 9.59], [0.0, 14.18, 10.95], [2.67, 10.39, 10.95], [0.0, 9.45, 12.27], [2.67, 7.56, 12.27], [-1.34, 4.72, 12.27], [1.34, 12.28, 12.27], [2.67, 10.39, 13.61], [-0.0, 14.17, 13.61], [-2.68, 5.66, 14.95], [0.0, 11.34, 14.96], [1.34, 8.5, 14.94], [4.01, 8.5, 14.95], [0.0, 14.17, 16.28], [2.66, 10.39, 16.28], [0.01, 9.45, 17.63], [2.67, 7.55, 17.67], [-1.33, 4.72, 17.62], [1.34, 12.28, 17.69], [2.63, 10.32, 18.87], [0.0, 14.22, 18.88], [2.7, 9.46, 31.37], [2.11, 7.15, 30.99], [-0.43, 7.25, 30.92], [-1.29, 4.75, 30.77], [-3.17, 5.31, 30.27], [4.05, 8.53, 29.2], [1.34, 8.5, 29.06], [0.48, 6.0, 28.96], [-2.09, 6.07, 28.76], [2.43, 7.39, 27.16], [3.15, 9.78, 26.95], [-1.36, 4.7, 26.82], [-0.38, 7.28, 26.8], [1.3, 6.58, 25.85], [1.19, 8.4, 24.89], [3.94, 8.47, 24.88], [-2.34, 5.91, 24.8], [0.15, 5.82, 24.54], [2.87, 9.53, 22.96], [2.11, 7.19, 22.62], [-0.53, 7.29, 22.61], [-1.46, 4.64, 22.57], [-3.15, 5.35, 21.69], [4.02, 8.52, 20.51], [1.3, 8.48, 20.38], [0.41, 5.84, 21.02], [-2.38, 5.91, 20.03], [4.48, 6.94, 31.37], [-1.46, 12.19, 30.99], [1.35, 4.73, 30.92], [0.49, 2.23, 30.77], [-1.38, 2.79, 30.27], [0.49, 13.57, 29.2], [3.13, 5.98, 29.06], [2.27, 3.49, 28.96], [-0.31, 3.55, 28.76], [-1.13, 12.42, 27.16], [4.93, 7.27, 26.95], [0.42, 2.18, 26.82], [1.4, 4.76, 26.8], [-2.27, 11.62, 25.85], [2.96, 5.87, 24.91], [0.38, 13.51, 24.91], [-0.55, 3.38, 24.8], [1.98, 3.23, 24.54], [4.55, 7.07, 23.04], [-1.43, 12.17, 22.63], [1.29, 4.69, 22.79], [0.25, 2.08, 22.55], [-1.31, 2.8, 21.59], [0.38, 13.49, 21.09], [2.89, 5.81, 20.23], [2.11, 3.49, 21.03], [-0.27, 3.61, 20.12], [0.92, 11.98, 31.37], [0.33, 9.67, 30.99], [-2.21, 9.77, 30.92], [-3.07, 7.27, 30.77], [-4.95, 7.83, 30.27], [2.27, 11.05, 29.2], [-0.44, 11.02, 29.06], [-1.3, 8.52, 28.96], [-3.87, 8.59, 28.76], [0.65, 9.9, 27.16], [1.37, 12.3, 26.95], [-3.14, 7.22, 26.82], [-2.16, 9.8, 26.8], [-0.49, 9.1, 25.85], [-0.59, 10.91, 24.91], [2.19, 10.96, 24.9], [-4.12, 8.41, 24.8], [-1.59, 8.32, 24.5], [1.06, 12.07, 23.06], [0.33, 9.67, 22.61], [-2.23, 9.65, 22.61], [-3.24, 7.16, 22.57], [-5.0, 7.84, 21.71], [2.21, 11.02, 21.07], [-0.37, 11.06, 20.26], [-1.36, 8.47, 20.37], [-3.97, 8.5, 20.22]], "relaxed_positions_A": [[0.0, 1.95, 7.11], [-2.67, 7.5, 7.11], [-1.33, 12.28, 7.04], [1.34, 4.72, 7.03], [-2.67, 10.39, 8.19], [0.0, 6.62, 8.19], [2.67, 5.63, 9.59], [0.0, 3.81, 9.59], [-4.01, 8.5, 9.59], [-1.34, 8.5, 9.59], [0.0, 6.62, 10.95], [-2.67, 10.39, 10.95], [0.0, 1.89, 12.27], [-2.67, 7.56, 12.27], [-1.34, 12.28, 12.27], [1.34, 4.72, 12.27], [-2.67, 10.39, 13.61], [0.0, 6.61, 13.61], [2.67, 5.67, 14.98], [0.01, 3.79, 14.98], [-4.01, 8.51, 14.94], [-1.33, 8.51, 14.94], [0.02, 6.6, 16.26], [-2.68, 10.41, 16.26], [0.01, 1.88, 17.63], [-2.67, 7.58, 17.57], [-1.34, 12.28, 17.67], [1.34, 4.73, 17.71], [-2.64, 10.3, 18.87], [-0.0, 6.77, 18.87], [0.0, 9.5, 7.11], [2.67, 7.5, 7.11], [-1.33, 4.73, 7.04], [1.34, 12.28, 7.03], [2.68, 10.39, 8.19], [0.0, 14.17, 8.19], [-2.67, 5.63, 9.59], [0.0, 11.37, 9.59], [1.34, 8.5, 9.59], [4.01, 8.5, 9.59], [0.0, 14.18, 10.95], [2.67, 10.39, 10.95], [0.0, 9.45, 12.27], [2.67, 7.56, 12.27], [-1.34, 4.72, 12.27], [1.34, 12.28, 12.27], [2.67, 10.39, 13.61], [0.0, 14.17, 13.61], [-2.68, 5.66, 14.97], [0.01, 11.35, 14.97], [1.34, 8.5, 14.94], [4.01, 8.5, 14.94], [0.0, 14.16, 16.27], [2.67, 10.4, 16.27], [-0.0, 9.45, 17.62], [2.68, 7.56, 17.65], [-1.33, 4.73, 17.64], [1.35, 12.28, 17.7], [2.65, 10.26, 18.84], [0.01, 14.26, 18.86], [2.68, 9.44, 31.35], [2.09, 7.14, 30.98], [-0.45, 7.23, 30.9], [-1.31, 4.73, 30.76], [-3.19, 5.3, 30.25], [4.03, 8.51, 29.19], [1.32, 8.49, 29.04], [0.46, 5.99, 28.95], [-2.11, 6.06, 28.74], [2.41, 7.37, 27.15], [3.13, 9.77, 26.93], [-1.38, 4.68, 26.8], [-0.4, 7.27, 26.78], [1.27, 6.56, 25.84], [1.19, 8.39, 24.88], [3.92, 8.45, 24.88], [-2.35, 5.9, 24.8], [0.15, 5.8, 24.51], [2.85, 9.51, 22.95], [2.09, 7.18, 22.61], [-0.55, 7.26, 22.58], [-1.48, 4.62, 22.55], [-3.16, 5.34, 21.65], [3.99, 8.48, 20.51], [1.3, 8.47, 20.41], [0.4, 5.82, 20.95], [-2.33, 5.99, 20.05], [4.46, 6.92, 31.35], [-1.48, 12.18, 30.98], [1.33, 4.71, 30.9], [0.47, 2.21, 30.76], [-1.41, 2.78, 30.25], [0.47, 13.55, 29.19], [3.1, 5.97, 29.04], [2.24, 3.47, 28.95], [-0.33, 3.54, 28.74], [-1.15, 12.41, 27.15], [4.91, 7.25, 26.93], [0.4, 2.16, 26.8], [1.38, 4.75, 26.78], [-2.29, 11.6, 25.84], [2.95, 5.87, 24.89], [0.37, 13.49, 24.92], [-0.57, 3.37, 24.81], [1.96, 3.24, 24.51], [4.56, 7.06, 23.02], [-1.43, 12.15, 22.62], [1.26, 4.68, 22.71], [0.24, 2.07, 22.53], [-1.36, 2.78, 21.57], [0.35, 13.45, 21.05], [2.89, 5.85, 20.23], [2.11, 3.52, 20.99], [-0.3, 3.56, 20.11], [0.9, 11.96, 31.35], [0.3, 9.66, 30.98], [-2.23, 9.75, 30.9], [-3.09, 7.25, 30.76], [-4.97, 7.82, 30.25], [2.25, 11.03, 29.19], [-0.46, 11.01, 29.04], [-1.32, 8.51, 28.95], [-3.89, 8.58, 28.74], [0.63, 9.89, 27.15], [1.35, 12.29, 26.93], [-3.17, 7.2, 26.8], [-2.18, 9.79, 26.78], [-0.51, 9.08, 25.84], [-0.59, 10.91, 24.9], [2.18, 10.95, 24.9], [-4.14, 8.41, 24.8], [-1.6, 8.32, 24.47], [1.07, 12.08, 23.05], [0.32, 9.67, 22.61], [-2.25, 9.64, 22.58], [-3.27, 7.14, 22.58], [-5.01, 7.82, 21.67], [2.16, 11.0, 21.01], [-0.38, 11.0, 20.29], [-1.35, 8.49, 20.37], [-3.96, 8.48, 20.2]], "largest_force_eV_per_A": 0.031}, "run_times": ["structure search with the learned potential PET-MAD and D3 (141 atoms): 507 s on 16 vCPUs (AMD EPYC).", "r²SCAN+rVV10 relaxation of a slab in our DFT code, 7 runs (60 to 141 atoms): 49 to 677 s each on 16 vCPUs (AMD EPYC, Intel Xeon).", "r²SCAN+rVV10 single point of a slab in our DFT code, 3 runs (141 atoms): 209 to 224 s each on 60 vCPUs (AMD EPYC).", "r²SCAN+rVV10 single point of a slab in our DFT code, 4 runs (60 to 81 atoms): 50 to 102 s each on 16 vCPUs (AMD EPYC, Intel Xeon)."]}